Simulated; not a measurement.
{"formula": "Cs2PdH4F10", "space_group": "P2_1/c", "property": "electric field gradients and quadrupole couplings", "method": {"name": "r²SCAN", "program": "dft", "known_error": "In our tests on 74 crystals, 83 quadrupole couplings of various elements lay typically 10% from the measured ones, and within 25% four times in five, though small ones can be far off."}, "notes": ["The gradients are for atoms at rest. Vzz is the tensor's principal value of largest size. A coupling is the size of eQVzz/h, for the isotope's tabulated quadrupole moment Q (Stone, IAEA, INDC(NDS)-0833, 2021). A site's number counts its element's sites in the structure's order.", "Our tests had no ²H.", "The remaining notes are on the crystal's structure and ground state.", "In our tests on compounds of Rh, Ir, Pd, Pt or Au with oxygen or a halogen, the gap in r²SCAN was typically 30 to 50% narrower than HSE06's, which may itself be too wide."], "values": {"sites": {"Cs": {"Vzz_1e21_V_per_m2": 3.22, "asymmetry": 0.02, "Vzz_axis": "at 74° to its shortest bond (to F)", "isotope": "133Cs", "quadrupole_coupling_size_MHz": 0.267, "highest_NQR_line_MHz": 0.057}, "Pd": {"Vzz_1e21_V_per_m2": null}, "H1": {"Vzz_1e21_V_per_m2": 3.26, "asymmetry": 0.01, "isotope": "2H", "quadrupole_coupling_size_MHz": 0.225, "highest_NQR_line_MHz": 0.169}, "H2": {"Vzz_1e21_V_per_m2": 3.24, "asymmetry": 0.01, "isotope": "2H", "quadrupole_coupling_size_MHz": 0.224, "highest_NQR_line_MHz": 0.168}, "F1": {"Vzz_1e21_V_per_m2": 21.3, "asymmetry": 0.21}, "F2": {"Vzz_1e21_V_per_m2": 20.2, "asymmetry": 0.23}, "F3": {"Vzz_1e21_V_per_m2": 22.5, "asymmetry": 0.02}, "F4": {"Vzz_1e21_V_per_m2": 21.0, "asymmetry": 0.03}, "F5": {"Vzz_1e21_V_per_m2": 20.9, "asymmetry": 0.02}}}, "structure": {"cell": {"a": 7.813, "b": 6.959, "c": 10.296, "beta": 115.42}, "sites": [["Cs", "4e", 0.3645, 0.2177, 0.834], ["Pd", "2a", 0, 0, 0], ["H", "4e", 0.1822, 0.6036, 0.0046], ["H", "4e", 0.2254, 0.6996, 0.7686], ["F", "4e", 0.0131, 0.7379, 0.9468], ["F", "4e", 0.0455, 0.5809, 0.6907], ["F", "4e", 0.2679, 0.0239, 0.0642], ["F", "4e", 0.2866, 0.5155, 0.037], ["F", "4e", 0.3428, 0.7327, 0.3172]], "relaxed_in": "r²SCAN", "starting_structure": "a guess, made by putting other elements into another crystal's structure, and relaxing or resizing it with learned potentials"}, "ground_state": {"method": "r²SCAN", "program": "dft", "energy_above_hull_meV_per_atom": 0, "magnetic_order": "none"}, "notes_on_the_results": {"notes": ["In 10²¹ V/m², Vzz comes out as −3.72 (asymmetry 0.23) at Pd. That isn't given as a value, since it's what is left of large parts that cancel, on which our codes have disagreed.", "Among the atoms of Cs, Vzz lies along 2 different directions."]}, "run_times": {"this_property": ["r²SCAN single point with electric field gradients (34 atoms, 72 k-points): 23 s on 16 vCPUs (Intel Xeon)."]}}